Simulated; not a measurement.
{"material": "Ta₅B₆ on Ga₂AsP(001)", "family": "metallic compounds on III–V and II–VI semiconductors", "design": {"semiconductor": "Ga2AsP", "face": "(001)", "contact": "Ta5B6"}, "name": "Ta₅B₆ on Ga₂AsP(001)", "semiconductor": "Ga2AsP", "semiconductor_face": "(001)", "contact": "Ta5B6", "contact_structure": "relaxed from COD 1511648", "contact_space_group": "Cmmm", "spin": "none, so any magnetic order is left out", "terminating_element": null, "segregated_element": null, "method": "Periodic cells of alternating semiconductor and contact, each with two interfaces and its own orientation of the contact, which takes the strain. The learned potential PET-MAD chose each cell's endings and arrangement. Our DFT code then relaxed all but the semiconductor's middle in r²SCAN (PAW, 480 eV). A barrier joins r²SCAN's Fermi level to the bulk's HSE06 band edges through the electrostatic potential in that middle, with spin–orbit coupling in the valence edge. It and the interface energy are means of the cell's two interfaces. The interface energy is against the bulk semiconductor and the strained contact, whose strain energy is the learned potential's, at the chemical potentials given, which are in the middle of any range that is left free, and against the pure element for any added atoms. That with no reservoir has each cell at the potentials that favour it least, of those that the two crystals allow with the difference between the two mixed elements held as given. A relaxation has settled once its forces are under 0.12 eV/Å and the next step promises under 0.03 eV, or once they are under 0.35 eV/Å and two steps have gained under 0.03 eV.", "check_against_measurements": {"summary": "This method failed its comparison with measurements on such contacts. Against 47 published barriers of cleanly laid contacts on III–V crystals, nearly all pure metals and two on an antimony-covered face, it was 0.30 eV off (root mean square), and 0.19 eV too low on average. The difference between two contacts on one crystal was 0.22 eV off, which is worse than the 0.17 eV of predicting none, though the difference between two semiconductors under one metal did beat that. These compounds, the ordered alloys and interface energies are unchecked. So these values are this method's, and aren't known to be a real contact's.", "properties": {}}, "notes": ["with one cell, the barrier is that of the arrangement found, and another search could give a different one", "arsenic's chemical potential is against its layers as r²SCAN relaxed them, which lie much further apart than in grey arsenic", "every interface is clean and at 0 K; the search lets the outer 3 to 4 Å of each crystal mix, which for a reactive metal can take up most or all of the contact, as that may be only 11 Å thick", "the search is short and can miss the lowest arrangement, and the barriers have no image lowering or band bending", "the k-mesh is shifted to leave out the zone's centre, so states at a band's very edge aren't sampled; a negative barrier means that the Fermi level lies in the band, and its size is rough", "VASP supplied the band edges' small steps from the k-mesh to the true extrema, and the spin–orbit shift", "the two mixed elements' chemical potentials differ as the energies of formation of GaAs and GaP do, or as nearly as the contact allows", "Ga₂AsP is an ordered crystal, which stands for the alloy with equal parts"], "caution": "Some of these results are doubtful; see the notes after them.", "electron_barrier_eV": 1.22, "hole_barrier_eV": 0.58, "hse06_band_gap_eV": 1.81, "interface_energy_J_per_m2": 1.67, "interface_energy_with_no_reservoir_J_per_m2": 2.51, "values_are": "means over the cells", "cells_without_a_result": 0, "barrier_standard_error_eV": 0.14, "barrier_standard_error_is": "from the 0.14 eV by which such a contact's cells usually scatter", "chemical_potentials_against_the_elements_eV": {"Ga": -0.44, "As": -0.44, "P": -0.59, "Ta": -0.93, "B": -0.78}, "cells": [{"contact_face": "(010)", "contact_strains_percent": [-1.1, -5.5], "area_angstrom2": 77.2, "formula": "As26B80Ga45P26Ta72", "electron_barrier_eV": 1.22, "hole_barrier_eV": 0.58, "interface_energy_J_per_m2": 1.67, "k_mesh": [4, 4, 1], "largest_force_eV_per_angstrom": 0.099, "relaxation_settled": true, "thickest_mixed_layer_angstrom": 0.0, "contact_atoms": 152, "contact_atoms_over_3.6_angstrom_from_the_semiconductors": 118, "structure_from_the_learned_potential": {"lattice_angstrom": [[-7.861, 3.931, 0.0], [-3.93, -7.861, 0.0], [4.405, 0.527, 47.332]], "species": ["Ta", "Ta", "Ta", "Ta", "Ta", "Ta", "Ta", "Ta", "B", "B", "B", "B", "B", "B", "B", "B", "B", "B", "B", "B", "B", "B", "B", "B", "Ta", "Ta", "Ta", "Ta", "Ta", "Ta", "Ta", "Ta", "P", "P", "P", "P", "P", "P", "Ga", "Ga", "Ga", "Ga", "Ga", "As", "As", "As", "As", "As", "Ga", "Ga", "Ga", "Ga", "Ga", "P", "P", "P", "P", "P", "Ga", "Ga", "Ga", "Ga", "Ga", "As", "As", "As", "As", "As", "Ga", "Ga", "Ga", "Ga", "Ga", "P", "P", "P", "P", "P", "Ga", "Ga", "Ga", "Ga", "Ga", "As", "As", "As", "As", "As", "Ga", "Ga", "Ga", "Ga", "Ga", "P", "P", "P", "P", "P", "Ga", "Ga", "Ga", "Ga", "Ga", "As", "As", "As", "As", "As", "Ga", "Ga", "Ga", "Ga", "Ga", "P", "P", "P", "P", "P", "Ga", "Ga", "Ga", "Ga", "Ga", "As", "As", "As", "As", "As", "As", "Ta", "Ta", "Ta", "Ta", "Ta", "Ta", "Ta", "Ta", "B", "B", "B", "B", "B", "B", "B", "B", "B", "B", "B", "B", "B", "B", "B", "B", "Ta", "Ta", "Ta", "Ta", "Ta", "Ta", "Ta", "Ta", "Ta", "Ta", "Ta", "Ta", "Ta", "Ta", "Ta", "Ta", "B", "B", "B", "B", "B", "B", "B", "B", "B", "B", "B", "B", "B", "B", "B", "B", "Ta", "Ta", "Ta", "Ta", "Ta", "Ta", "Ta", "Ta", "Ta", "Ta", "Ta", "Ta", "Ta", "Ta", "Ta", "Ta", "B", "B", "B", "B", "B", "B", "B", "B", "B", "B", "B", "B", "B", "B", "B", "B", "Ta", "Ta", "Ta", "Ta", "Ta", "Ta", "Ta", "Ta", "B", "B", "B", "B", "B", "B", "B", "B", "B", "B", "B", "B", "B", "B", "B", "B", "Ta", "Ta", "Ta", "Ta", "Ta", "Ta", "Ta", "Ta"], "cartesian_positions_angstrom": [[-6.382, -2.456, -16.911], [-5.398, -5.406, -16.91], [-0.488, -0.491, -16.9], [-7.363, 0.49, -16.901], [-3.438, -1.468, -16.893], [-4.413, 1.466, -16.892], [-2.453, -4.418, -16.891], [-9.328, -3.444, -16.89], [-7.364, -4.434, -16.119], [-4.416, -3.428, -16.118], [-1.466, -2.453, -16.112], [-6.384, 2.451, -16.112], [-8.35, -1.48, -16.101], [-3.43, -6.382, -16.099], [-2.447, 0.501, -16.094], [-5.401, -0.504, -16.095], [-5.89, -3.931, -15.238], [-2.95, -2.927, -15.182], [-8.829, -4.936, -15.182], [-9.82, -1.966, -15.157], [-4.885, -6.864, -15.157], [-6.896, -0.999, -15.159], [-3.925, -0.001, -15.142], [-7.856, 1.964, -15.13], [-7.831, -2.996, -14.297], [-3.946, -4.866, -14.294], [-10.81, -3.95, -14.282], [-8.832, 0.018, -14.283], [-1.951, -0.94, -14.28], [-5.899, 0.939, -14.282], [-6.812, -5.892, -14.226], [-4.966, -1.969, -14.225], [-9.821, -1.967, -13.074], [-8.917, -4.981, -12.977], [-2.865, -2.881, -12.976], [-5.891, -3.93, -12.698], [-2.253, 0.465, -12.261], [-5.611, -0.464, -12.262], [-7.819, 0.007, -11.569], [-0.044, -0.014, -11.577], [-4.056, -3.86, -11.056], [-7.725, -4.008, -11.056], [-3.932, -0.004, -10.814], [-7.862, 1.965, -9.963], [-7.904, -1.891, -9.86], [-3.886, -5.979, -9.863], [-3.93, -1.999, -9.524], [-7.862, -5.87, -9.525], [-9.826, -1.968, -8.358], [-6.018, 2.01, -8.319], [-1.844, -2.014, -8.319], [-5.791, -5.908, -8.284], [-6.0, -1.957, -8.28], [-9.854, -3.907, -6.959], [-1.94, -3.959, -6.96], [-5.896, -3.934, -6.945], [-5.928, 0.027, -6.964], [-1.933, -0.03, -6.964], [-7.861, -3.931, -5.61], [-7.861, 0.0, -5.61], [-3.93, -3.931, -5.61], [-3.93, 0.0, -5.61], [0.0, 0.0, -5.61], [-7.861, -1.965, -4.171], [-7.861, 1.965, -4.171], [-3.93, -1.965, -4.171], [-3.93, 1.965, -4.171], [-3.93, -5.896, -4.171], [-9.826, -1.965, -2.731], [-1.965, -1.965, -2.731], [-5.896, -1.965, -2.731], [-5.896, 1.965, -2.731], [-5.896, -5.896, -2.731], [-9.826, -3.931, -1.39], [-1.965, -3.931, -1.39], [-5.896, -3.931, -1.39], [-5.896, 0.0, -1.39], [-1.965, 0.0, -1.39], [-7.861, -3.931, -0.048], [-7.861, 0.0, -0.048], [-3.93, -3.931, -0.048], [-3.93, 0.0, -0.048], [0.0, 0.0, -0.048], [-7.861, -1.965, 1.39], [-7.861, 1.965, 1.39], [-3.93, -1.965, 1.39], [-3.93, 1.965, 1.39], [-3.93, -5.896, 1.39], [-9.826, -1.965, 2.83], [-1.965, -1.965, 2.83], [-5.896, -1.965, 2.83], [-5.896, 1.965, 2.83], [-5.896, -5.896, 2.83], [-9.826, -3.931, 4.172], [-1.965, -3.931, 4.172], [-5.896, -3.931, 4.172], [-5.896, 0.0, 4.172], [-1.965, 0.0, 4.172], [-7.861, -3.931, 5.513], [-7.861, 0.0, 5.513], [-3.93, -3.931, 5.513], [-3.93, 0.0, 5.513], [0.0, 0.0, 5.513], [-7.823, -1.929, 6.953], [-7.878, 1.937, 6.965], [-3.917, -1.94, 6.968], [-3.973, 1.929, 6.952], [-3.927, -5.895, 6.943], [-5.92, -5.996, 8.34], [-9.799, -1.852, 8.352], [-5.868, -1.849, 8.422], [-5.931, 1.848, 8.423], [-1.964, -1.97, 8.434], [-9.823, -3.913, 9.51], [-5.905, -3.949, 9.516], [-2.021, -0.045, 9.826], [-9.761, 0.054, 9.852], [-5.901, -0.003, 9.992], [-7.868, -3.94, 10.769], [-11.707, -3.803, 10.888], [-4.018, -4.027, 10.89], [-3.909, -0.081, 11.49], [-7.858, 0.079, 11.556], [-8.357, -2.204, 12.299], [-7.396, -5.674, 12.313], [-3.938, -5.877, 12.67], [-5.021, -2.807, 12.843], [-6.784, 2.859, 12.853], [-1.981, -1.928, 12.857], [-9.85, -2.887, 14.373], [-5.89, -4.923, 14.375], [-7.861, 1.026, 14.399], [-3.95, -0.964, 14.402], [-3.008, -3.896, 14.415], [-6.91, -1.943, 14.43], [-0.942, 0.026, 14.422], [-4.904, 2.006, 14.446], [-5.906, 0.03, 15.245], [-8.869, -0.933, 15.275], [-7.87, -3.902, 15.278], [-2.944, 0.991, 15.283], [-1.975, -1.936, 15.312], [-4.935, -2.925, 15.346], [-6.88, 2.986, 15.352], [-3.942, -5.865, 15.368], [-3.454, -2.422, 16.219], [-8.36, 2.483, 16.226], [-6.399, -3.42, 16.232], [-9.346, -4.379, 16.24], [-10.332, -1.438, 16.243], [-7.384, -0.452, 16.242], [-5.412, -6.363, 16.249], [-4.43, 0.513, 16.248], [-8.366, -2.421, 17.031], [-9.352, 0.526, 17.035], [-7.377, -5.377, 17.034], [-2.462, -0.466, 17.037], [-5.418, -1.442, 17.044], [-6.397, 1.503, 17.047], [-4.436, -4.388, 17.058], [-11.308, -3.41, 17.061], [-3.45, -2.424, 18.905], [-7.383, -0.46, 18.896], [-6.402, -3.407, 18.903], [-5.417, -6.357, 18.906], [-10.327, -1.441, 18.905], [-9.342, -4.391, 18.903], [-4.431, 0.522, 18.896], [-8.364, 2.487, 18.906], [-2.467, -0.46, 19.681], [-6.396, 1.505, 19.678], [-5.416, -1.442, 19.678], [-4.432, -4.39, 19.683], [-9.345, 0.523, 19.681], [-8.362, -2.424, 19.68], [-7.38, -5.374, 19.68], [-11.31, -3.408, 19.683], [-3.941, -0.95, 20.696], [-7.871, 1.014, 20.697], [-6.89, -1.932, 20.696], [-5.907, -4.881, 20.699], [-2.959, -3.898, 20.699], [-9.836, -2.916, 20.698], [-4.923, 1.996, 20.696], [-0.993, 0.032, 20.7], [-1.976, -1.933, 21.478], [-5.906, 0.032, 21.475], [-4.924, -2.915, 21.476], [-3.941, -5.864, 21.478], [-8.853, -0.95, 21.478], [-7.871, -3.898, 21.477], [-2.959, 1.015, 21.478], [-6.888, 2.979, 21.477], [-3.942, -0.95, 23.318], [-7.871, 1.015, 23.317], [-6.889, -1.932, 23.318], [-5.907, -4.88, 23.318], [-2.959, -3.898, 23.318], [-9.837, -2.915, 23.318], [-4.924, 1.998, 23.318], [-0.994, 0.033, 23.318], [-1.976, -1.932, 24.077], [-5.906, 0.033, 24.077], [-4.924, -2.915, 24.077], [-3.941, -5.863, 24.077], [-8.854, -0.95, 24.077], [-7.871, -3.898, 24.078], [-2.958, 1.016, 24.078], [-6.888, 2.981, 24.077], [-3.45, -2.424, 25.043], [-7.381, -0.459, 25.043], [-6.398, -3.406, 25.044], [-5.416, -6.355, 25.043], [-10.328, -1.441, 25.043], [-9.346, -4.389, 25.043], [-4.433, 0.524, 25.044], [-8.363, 2.49, 25.043], [-5.416, -1.441, 25.95], [-9.346, 0.524, 25.95], [-8.363, -2.424, 25.951], [-7.381, -5.372, 25.951], [-4.434, -4.389, 25.949], [-11.311, -3.406, 25.949], [-6.398, 1.507, 25.949], [-2.468, -0.458, 25.951], [-3.451, -2.422, 26.856], [-7.38, -0.458, 26.856], [-6.398, -3.406, 26.858], [-5.416, -6.353, 26.857], [-10.329, -1.44, 26.856], [-9.346, -4.389, 26.857], [-4.433, 0.526, 26.858], [-8.363, 2.491, 26.856], [-4.924, -2.914, 27.823], [-8.854, -0.948, 27.824], [-7.871, -3.896, 27.826], [-2.959, 1.018, 27.826], [-3.942, -5.862, 27.824], [-6.888, 2.984, 27.824], [-5.906, 0.036, 27.823], [-1.977, -1.93, 27.823], [-3.944, -0.949, 28.582], [-7.87, 1.018, 28.576], [-6.887, -1.931, 28.582], [-5.906, -4.88, 28.582], [-2.961, -3.897, 28.576], [-9.837, -2.915, 28.577], [-4.924, 2.0, 28.582], [-0.993, 0.035, 28.577]]}, "structure_relaxed_in_r2scan": {"lattice_angstrom": [[-7.861, 3.931, 0.0], [-3.93, -7.861, 0.0], [4.401, 0.525, 47.442]], "species": ["Ta", "Ta", "Ta", "Ta", "Ta", "Ta", "Ta", "Ta", "B", "B", "B", "B", "B", "B", "B", "B", "B", "B", "B", "B", "B", "B", "B", "B", "Ta", "Ta", "Ta", "Ta", "Ta", "Ta", "Ta", "Ta", "P", "P", "P", "P", "P", "P", "Ga", "Ga", "Ga", "Ga", "Ga", "As", "As", "As", "As", "As", "Ga", "Ga", "Ga", "Ga", "Ga", "P", "P", "P", "P", "P", "Ga", "Ga", "Ga", "Ga", "Ga", "As", "As", "As", "As", "As", "Ga", "Ga", "Ga", "Ga", "Ga", "P", "P", "P", "P", "P", "Ga", "Ga", "Ga", "Ga", "Ga", "As", "As", "As", "As", "As", "Ga", "Ga", "Ga", "Ga", "Ga", "P", "P", "P", "P", "P", "Ga", "Ga", "Ga", "Ga", "Ga", "As", "As", "As", "As", "As", "Ga", "Ga", "Ga", "Ga", "Ga", "P", "P", "P", "P", "P", "Ga", "Ga", "Ga", "Ga", "Ga", "As", "As", "As", "As", "As", "As", "Ta", "Ta", "Ta", "Ta", "Ta", "Ta", "Ta", "Ta", "B", "B", "B", "B", "B", "B", "B", "B", "B", "B", "B", "B", "B", "B", "B", "B", "Ta", "Ta", "Ta", "Ta", "Ta", "Ta", "Ta", "Ta", "Ta", "Ta", "Ta", "Ta", "Ta", "Ta", "Ta", "Ta", "B", "B", "B", "B", "B", "B", "B", "B", "B", "B", "B", "B", "B", "B", "B", "B", "Ta", "Ta", "Ta", "Ta", "Ta", "Ta", "Ta", "Ta", "Ta", "Ta", "Ta", "Ta", "Ta", "Ta", "Ta", "Ta", "B", "B", "B", "B", "B", "B", "B", "B", "B", "B", "B", "B", "B", "B", "B", "B", "Ta", "Ta", "Ta", "Ta", "Ta", "Ta", "Ta", "Ta", "B", "B", "B", "B", "B", "B", "B", "B", "B", "B", "B", "B", "B", "B", "B", "B", "Ta", "Ta", "Ta", "Ta", "Ta", "Ta", "Ta", "Ta"], "cartesian_positions_angstrom": [[-6.388, -2.458, -16.924], [-5.39, -5.406, -16.924], [-0.483, -0.485, -16.912], [-7.365, 0.482, -16.913], [-3.438, -1.466, -16.92], [-4.409, 1.463, -16.92], [-2.447, -4.424, -16.918], [-9.331, -3.442, -16.92], [-7.366, -4.428, -16.137], [-4.412, -3.438, -16.137], [-1.462, -2.458, -16.135], [-6.385, 2.456, -16.136], [-8.344, -1.481, -16.092], [-3.434, -6.384, -16.09], [-2.445, 0.505, -16.09], [-5.402, -0.509, -16.092], [-5.888, -3.933, -15.253], [-2.946, -2.925, -15.212], [-8.829, -4.938, -15.213], [-9.818, -1.968, -15.149], [-4.881, -6.87, -15.134], [-6.895, -0.994, -15.134], [-3.923, -0.002, -15.15], [-7.854, 1.964, -15.137], [-7.846, -3.01, -14.276], [-3.93, -4.855, -14.273], [-10.77, -3.972, -14.263], [-8.867, 0.037, -14.265], [-1.959, -0.956, -14.303], [-5.886, 0.953, -14.309], [-6.816, -5.886, -14.252], [-4.961, -1.978, -14.254], [-9.818, -1.966, -13.04], [-8.902, -5.037, -12.919], [-2.875, -2.828, -12.917], [-5.889, -3.932, -12.755], [-2.221, 0.494, -12.271], [-5.641, -0.492, -12.276], [-7.845, -0.004, -11.557], [-0.018, -0.008, -11.566], [-4.038, -3.855, -11.031], [-7.745, -4.012, -11.031], [-3.932, -0.001, -10.849], [-7.862, 1.963, -9.958], [-7.907, -1.896, -9.84], [-3.881, -5.974, -9.844], [-3.938, -1.982, -9.515], [-7.851, -5.883, -9.513], [-9.826, -1.968, -8.328], [-6.015, 2.011, -8.31], [-1.846, -2.013, -8.31], [-5.793, -5.917, -8.262], [-5.994, -1.949, -8.261], [-9.848, -3.91, -6.951], [-1.943, -3.955, -6.951], [-5.895, -3.933, -6.943], [-5.928, 0.034, -6.955], [-1.932, -0.036, -6.955], [-7.861, -3.931, -5.61], [-7.861, 0.0, -5.61], [-3.93, -3.931, -5.61], [-3.93, 0.0, -5.61], [0.0, 0.0, -5.61], [-7.861, -1.965, -4.171], [-7.861, 1.965, -4.171], [-3.93, -1.965, -4.171], [-3.93, 1.965, -4.171], [-3.93, -5.896, -4.171], [-9.826, -1.965, -2.731], [-1.965, -1.965, -2.731], [-5.896, -1.965, -2.731], [-5.896, 1.965, -2.731], [-5.896, -5.896, -2.731], [-9.826, -3.931, -1.39], [-1.965, -3.931, -1.39], [-5.896, -3.931, -1.39], [-5.896, 0.0, -1.39], [-1.965, 0.0, -1.39], [-7.861, -3.931, -0.048], [-7.861, 0.0, -0.048], [-3.93, -3.931, -0.048], [-3.93, 0.0, -0.048], [0.0, 0.0, -0.048], [-7.861, -1.965, 1.39], [-7.861, 1.965, 1.39], [-3.93, -1.965, 1.39], [-3.93, 1.965, 1.39], [-3.93, -5.896, 1.39], [-9.826, -1.965, 2.83], [-1.965, -1.965, 2.83], [-5.896, -1.965, 2.83], [-5.896, 1.965, 2.83], [-5.896, -5.896, 2.83], [-9.826, -3.931, 4.172], [-1.965, -3.931, 4.172], [-5.896, -3.931, 4.172], [-5.896, 0.0, 4.172], [-1.965, 0.0, 4.172], [-7.861, -3.931, 5.513], [-7.861, 0.0, 5.513], [-3.93, -3.931, 5.513], [-3.93, 0.0, 5.513], [0.0, 0.0, 5.513], [-7.821, -1.938, 6.938], [-7.866, 1.944, 6.945], [-3.922, -1.95, 6.954], [-3.968, 1.939, 6.938], [-3.917, -5.893, 6.935], [-5.913, -5.977, 8.317], [-9.788, -1.866, 8.343], [-5.875, -1.866, 8.41], [-5.921, 1.847, 8.407], [-1.957, -1.979, 8.39], [-9.813, -3.919, 9.501], [-5.901, -3.957, 9.523], [-1.986, -0.041, 9.75], [-9.753, 0.052, 9.806], [-5.902, -0.014, 9.948], [-7.865, -3.973, 10.79], [-11.71, -3.828, 10.865], [-3.986, -3.998, 10.874], [-3.862, -0.151, 11.332], [-7.873, 0.111, 11.492], [-8.339, -2.181, 12.291], [-7.434, -5.778, 12.322], [-3.941, -5.87, 12.638], [-5.038, -2.781, 12.822], [-6.774, 2.85, 12.836], [-2.008, -1.904, 12.781], [-9.876, -2.885, 14.366], [-5.875, -4.923, 14.365], [-7.869, 1.028, 14.374], [-3.954, -0.954, 14.388], [-3.014, -3.882, 14.394], [-6.901, -1.94, 14.432], [-0.952, 0.017, 14.405], [-4.93, 2.009, 14.458], [-5.916, 0.034, 15.228], [-8.877, -0.923, 15.24], [-7.876, -3.901, 15.258], [-2.947, 0.989, 15.258], [-1.98, -1.934, 15.298], [-4.938, -2.921, 15.332], [-6.887, 2.987, 15.343], [-3.946, -5.864, 15.34], [-3.459, -2.415, 16.219], [-8.365, 2.48, 16.224], [-6.403, -3.416, 16.219], [-9.351, -4.378, 16.233], [-10.339, -1.436, 16.22], [-7.393, -0.447, 16.213], [-5.414, -6.36, 16.228], [-4.433, 0.515, 16.226], [-8.371, -2.415, 17.022], [-9.358, 0.528, 17.027], [-7.379, -5.378, 17.027], [-2.465, -0.466, 17.032], [-5.424, -1.434, 17.042], [-6.402, 1.497, 17.048], [-4.435, -4.385, 17.052], [-11.318, -3.409, 17.057], [-3.456, -2.424, 18.903], [-7.388, -0.459, 18.892], [-6.406, -3.407, 18.895], [-5.419, -6.358, 18.9], [-10.333, -1.437, 18.899], [-9.345, -4.389, 18.899], [-4.434, 0.523, 18.89], [-8.366, 2.489, 18.904], [-2.472, -0.459, 19.686], [-6.398, 1.504, 19.681], [-5.423, -1.44, 19.681], [-4.438, -4.39, 19.684], [-9.35, 0.523, 19.684], [-8.367, -2.422, 19.681], [-7.384, -5.375, 19.679], [-11.314, -3.407, 19.683], [-3.946, -0.948, 20.695], [-7.875, 1.013, 20.699], [-6.894, -1.933, 20.696], [-5.912, -4.881, 20.696], [-2.962, -3.897, 20.698], [-9.838, -2.913, 20.696], [-4.926, 1.996, 20.697], [-0.997, 0.032, 20.698], [-1.98, -1.933, 21.484], [-5.91, 0.031, 21.48], [-4.928, -2.913, 21.486], [-3.945, -5.864, 21.487], [-8.858, -0.95, 21.485], [-7.875, -3.898, 21.482], [-2.962, 1.014, 21.486], [-6.891, 2.98, 21.486], [-3.946, -0.95, 23.351], [-7.874, 1.013, 23.351], [-6.891, -1.932, 23.353], [-5.911, -4.88, 23.346], [-2.963, -3.898, 23.351], [-9.839, -2.917, 23.344], [-4.928, 1.996, 23.352], [-0.998, 0.033, 23.349], [-1.979, -1.933, 24.131], [-5.91, 0.032, 24.13], [-4.926, -2.917, 24.13], [-3.945, -5.864, 24.125], [-8.858, -0.952, 24.131], [-7.875, -3.899, 24.129], [-2.962, 1.016, 24.13], [-6.893, 2.98, 24.128], [-3.455, -2.424, 25.08], [-7.381, -0.46, 25.081], [-6.402, -3.407, 25.08], [-5.417, -6.355, 25.078], [-10.333, -1.442, 25.079], [-9.349, -4.39, 25.078], [-4.436, 0.523, 25.083], [-8.365, 2.49, 25.079], [-5.418, -1.442, 26.002], [-9.349, 0.524, 25.998], [-8.366, -2.426, 26.003], [-7.384, -5.372, 26.002], [-4.437, -4.389, 26.001], [-11.313, -3.408, 26.004], [-6.4, 1.506, 26.001], [-2.47, -0.46, 26.005], [-3.454, -2.423, 26.927], [-7.382, -0.46, 26.926], [-6.401, -3.409, 26.928], [-5.418, -6.354, 26.925], [-10.332, -1.443, 26.925], [-9.348, -4.39, 26.925], [-4.436, 0.523, 26.928], [-8.366, 2.489, 26.926], [-4.928, -2.916, 27.886], [-8.858, -0.951, 27.88], [-7.874, -3.899, 27.888], [-2.962, 1.016, 27.886], [-3.944, -5.865, 27.882], [-6.892, 2.981, 27.882], [-5.908, 0.033, 27.884], [-1.979, -1.933, 27.882], [-3.948, -0.953, 28.661], [-7.876, 1.014, 28.654], [-6.889, -1.932, 28.659], [-5.908, -4.879, 28.66], [-2.961, -3.897, 28.653], [-9.835, -2.916, 28.658], [-4.927, 1.996, 28.659], [-1.0, 0.032, 28.658]]}}], "notes_on_the_results": {"notes": ["in cell 1 the two interfaces together are rich in the semiconductor's anions, as the search could choose among a face's endings and add atoms; a real contact with fewer to draw on could have another barrier", "the search could add or remove atoms at the chemical potentials given, as if from a reservoir, and the interface energy includes what that gained; had the two crystals been their only source, with pure elements left over or the alloy's proportions shifted, the same cells would give 2.51 J/m², or less if those elements reacted in turn", "along (001) this ordered alloy is a stack of pure planes, and the search tried only three of each face's four endings, so which parent compound's layer meets the contact, and a surplus of up to a plane, may come from that limit or from only a slight preference"]}, "run_times": ["structure search with the learned potential PET-MAD (249 atoms): 1,693 s on 16 vCPUs (AMD EPYC).", "r²SCAN relaxation in our DFT code (249 atoms): 505 s on 16 vCPUs (AMD EPYC).", "r²SCAN single point in our DFT code (249 atoms): 1,010 s on 60 vCPUs (Intel Xeon)."]}